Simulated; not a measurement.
{"formula": "LaRu2Ge2", "space_group": "I4/mmm", "property": "surface energy and work function", "of": {"face": "(1 0 3)", "termination": "Ru, with Ge at 0.43 Å beneath it as cut"}, "method": {"name": "r²SCAN on a slab", "program": "dft", "known_error": "In our r²SCAN tests, work functions were 0.2 eV too low on average and up to 0.7 (37 faces of 16 crystals), and five elements' mean surface energies within 21% of measurement; compounds' are untested."}, "notes": ["The surface stress is rough: in our test on one face of a metal, it went from 0.8 to 1.9 N/m with the mesh and the thickness.", "The slab is bare and stoichiometric. A learned potential (PET-OMat) chose its cut and starting positions, from which r²SCAN relaxed it. A reconstruction may have been missed, and no other thickness was tried."], "structure": {"cell": {"a": 4.309, "c": 10.135}, "sites": [["La", "2a", 0, 0, 0], ["Ru", "4d", 0, 0.5, 0.25], ["Ge", "4e", 0, 0, 0.3625]], "relaxed_in": "r²SCAN", "starting_structure": "a calculated one from the Materials Project", "slab": {"atoms": 30, "thickness_A": 16.0, "surface_cell": {"a": 4.31, "b": 8.49, "gamma": 104.7}}}, "values": {"surface_energy_J_per_m2": 1.45, "work_function_eV": 3.97, "tensile_surface_stress_averaged_over_directions_N_per_m": 0.6, "outer_atoms_move_out_from_slab_middle_A": {"Ru": -0.21}}, "ground_state": {"method": "r²SCAN", "program": "dft", "energy_above_hull_meV_per_atom": 0, "magnetic_order": "none"}, "notes_on_the_results": {"notes": ["The cut breaks 17.0 La–Ru (3.33 Å), 11.3 La–Ge (3.35 Å), 5.7 Ru–Ge (2.44 Å), 5.7 Ru–Ru (3.05 Å) and 2.8 Ge–Ge (2.79 Å) bonds per nm², for the two new faces together."]}, "run_times": {"this_property": ["The learned potential PET-OMat, first guess at the structure, which DFT may not use (5 atoms): 7 s on 4 vCPUs (AMD EPYC).", "The learned potential PET-OMat, screening and relaxations of candidate slabs, 3 runs (at most 112 atoms): from 34 s (1 face) to 1.9 min (12 faces) on 16 vCPUs (AMD EPYC), summing to 3.2 min.", "r²SCAN relaxation in a fixed cell (15 atoms, 81 k-points, cell with vacuum, 5 steps): 60 s on 4 vCPUs (Intel Xeon Platinum 8488C).", "r²SCAN relaxation in a fixed cell, 4 runs (cell with vacuum): from 30 s (30 atoms, 36 k-points, 5 steps) to 79 s (40 atoms, 36 k-points, 6 steps) on 16 vCPUs (AMD EPYC), summing to 3.5 min.", "r²SCAN single point, 6 runs: from 14 s (5 atoms, 13×13×13 k-mesh) to 74 s (30 atoms, 81 k-points, cell with vacuum) on 4 vCPUs, summing to 5.2 min.", "r²SCAN single point, 4 runs: from 21 s (20 atoms, 169 k-points, cell with vacuum) to 55 s (40 atoms, 65 k-points, cell with vacuum) on 16 vCPUs (AMD EPYC), summing to 2.5 min.", "Together these used 2.9 vCPU-hours.", "These runs were for 5 cuts of its faces together."]}}